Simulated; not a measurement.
{"formula": "YCu2Sb2O4S2", "space_group": "I4/mmm", "property": "magnetic ground state among collinear orders", "method": {"name": "r²SCAN+rVV10", "program": "dft", "known_error": "On oxides and halides that come out as metals without a U in our tests, it told rightly whether a magnet has a net moment or is an antiferromagnet in 25 of 44, and gave moments to 32 of 38 that have no magnetic order. Its competing phases and elements may have used any of our builds. Put on one zero, their energies agreed within 0.13 meV per atom in nine of ten, but about one magnetic run in fifty ended in another state."}, "notes": ["The values leave out spin–orbit coupling."], "structure": {"cell": {"a": 3.743, "c": 23.435}, "sites": [["Y", "2a", 0, 0, 0], ["Cu", "4d", 0, 0.5, 0.25], ["Sb", "4e", 0, 0, 0.3952], ["O", "8g", 0, 0.5, 0.0599], ["S", "4e", 0, 0, 0.1909]], "relaxed_in": "r²SCAN+rVV10", "starting_structure": "a calculated one from the Alexandria database"}, "values": {"magnetic_order": "none", "kind_of_order_is_decided_in_this_method": true, "net_moment_μB_per_formula_unit": 0.0}, "ground_state": {"method": "r²SCAN+rVV10", "program": "dft", "energy_above_hull_meV_per_atom": 31}, "notes_on_the_results": {"notes": ["No lower state came from starting with parallel or opposed spins.", "The ground state's Fermi level lies about 0.3 eV below a gap of about 0.3 eV, with 1 hole between them for every 11 atoms."]}}